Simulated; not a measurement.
{"formula": "SiC", "space_group": "P6_3mc", "property": "dielectric response", "method": {"name": "r²SCAN perturbation theory, at 0 K", "program": "dft", "known_error": "In our tests against measurements, in r²SCAN, electronic permittivities of main-group and closed-shell compounds were typically 4% too high (65 crystals), and static ones under 20 were 4% off (85, mostly measured at room temperature)."}, "notes": ["The indices and the reflectance, at normal incidence, hold well below the gap and above the vibrations, and the polarisability is by Clausius and Mossotti's relation. A single permittivity is a mean over directions, and the single index and the reflectance follow from the mean electronic permittivity. The principal indices are listed lowest first, and the birefringence is their spread.", "Tensors have x along a and y in the plane of a and b, and a Born tensor is that of the atom at its site's listed position, with a row for each direction of the field. An element's sites are numbered in the structure's order.", "The listed frequencies are harmonic, at Γ and transverse, with each degenerate set given once. Stability away from Γ wasn't calculated.", "The static permittivity is for a cell that keeps its shape, so it leaves out any part from a piezoelectric strain.", "The remaining notes are on the crystal's structure and ground state.", "The gap in r²SCAN is typically 20 to 30% too narrow, by our tests."], "caution": "Some of these results are doubtful; see the notes after them.", "structure": {"cell": {"a": 3.079, "c": 20.137}, "sites": [["Si", "2a", 0, 0, 0], ["Si", "2b", "1/3", "2/3", 0.1249], ["Si", "2b", "1/3", "2/3", 0.3751], ["Si", "2b", "1/3", "2/3", 0.75], ["C", "2a", 0, 0, 0.0938], ["C", "2b", "1/3", "2/3", 0.2186], ["C", "2b", "1/3", "2/3", 0.4688], ["C", "2b", "1/3", "2/3", 0.844]], "relaxed_in": "r²SCAN", "starting_structure": "a measured one from the Crystallography Open Database"}, "values": {"static_permittivity": 9.9, "electronic_permittivity": 6.59, "ionic_permittivity": 3.31, "refractive_index": 2.57, "principal_refractive_indices": [2.558, 2.558, 2.588], "birefringence": 0.031, "reflectance_below_the_gap": 0.193, "electronic_polarisability_Å3_per_formula_unit": 3.21, "static_permittivity_tensor": [[9.79, 0, 0], [0, 9.79, 0], [0, 0, 10.1]], "electronic_permittivity_tensor": [[6.54, 0, 0], [0, 6.54, 0], [0, 0, 6.7]], "born_charges_e": [{"site": "Si1", "mean": 2.74, "tensor": [[2.72, 0, 0], [0, 2.72, 0], [0, 0, 2.78]]}, {"site": "Si2", "mean": 2.74, "tensor": [[2.72, 0, 0], [0, 2.72, 0], [0, 0, 2.78]]}, {"site": "Si3", "mean": 2.76, "tensor": [[2.7, 0, 0], [0, 2.7, 0], [0, 0, 2.86]]}, {"site": "Si4", "mean": 2.66, "tensor": [[2.69, 0, 0], [0, 2.69, 0], [0, 0, 2.6]]}, {"site": "C1", "mean": -2.74, "tensor": [[-2.72, 0, 0], [0, -2.72, 0], [0, 0, -2.78]]}, {"site": "C2", "mean": -2.73, "tensor": [[-2.69, 0, 0], [0, -2.69, 0], [0, 0, -2.8]]}, {"site": "C3", "mean": -2.72, "tensor": [[-2.71, 0, 0], [0, -2.71, 0], [0, 0, -2.74]]}, {"site": "C4", "mean": -2.71, "tensor": [[-2.72, 0, 0], [0, -2.72, 0], [0, 0, -2.69]]}], "infrared_active_frequencies_cm-1": [202, 206, 272, 407, 412, 618, 769, 782, 786, 792, 800, 845, 925, 929], "permittivity_that_each_adds": [0.0, 0.0, 0.0, 0.0, 0.0, 0.0, 0.0, 0.0, 0.0, 1.14, 2.16, 0.0, 0.0, 0.0], "other_optical_frequencies_cm-1": [115, 118, 217, 218, 253, 257, 552, 558, 770, 777, 794, 795, 875, 878, 959, 965], "highest_polar_longitudinal_frequency_cm-1": 978}, "measured": ["The measured birefringence is 0.0377, for yellow light, by interference fringes in a prism, on a nitrogen-doped crystal (Golightly, The Canadian Mineralogist, 1969).", "Measured on SiC (α): electronic permittivity 6.7 (from n squared).", "Measured on SiC (phase not stated): electronic permittivity 6.7 (approximate).", "Measured on SiC (3C (zinc blende), F-43m): highest zone-centre phonon 797.5 cm⁻¹ (292 K, FTIR reflectance).", "Measured on SiC (3-layer polytype, F-43m): highest zone-centre phonon 795 cm⁻¹ (Raman).", "Measured on SiC (trigonal): refractive index 2.654 (293 K).", "Measured on SiC (wurtzite, P63mc): refractive index 2.648 (at 589.5 nm).", "Measured on SiC (wurtzite, P63mc): refractive index 2.654.", "Measured on SiC (hexagonal, P63mc): static permittivity 9.66.", "Measured on SiC (6H, P63mc): static permittivity 9.7.", "Measured on SiC (cubic): static permittivity 9.72 (298 K, from infrared).", "Measured on SiC (3C, F-43m): zone-centre LO phonon 972 cm⁻¹ (bulk value).", "Measured on SiC (3C (zincblende), F-43m): zone-centre LO phonon 974 cm⁻¹ (inelastic X-ray scattering).", "Measured on SiC (3C, F-43m): zone-centre LO phonon 972.9 cm⁻¹ (strain-free, Raman scattering)."], "ground_state": {"method": "r²SCAN", "program": "dft", "energy_above_hull_meV_per_atom": 0, "magnetic_order": "none"}, "notes_on_the_results": {"notes": ["The k-mesh may be coarse for the vibrations. It wasn't refined further, since a small error in their forces would change the static permittivity by under 4%.", "Of the 3.31 that the ions add to the mean permittivity, 2.16 comes from the vibration at 800 cm⁻¹ (kinetic energy 70% C and 30% Si) and 1.14 from that at 792 cm⁻¹ (70% C and 30% Si). The polar vibrations' mean frequency, weighted by what each adds and taken over inverse squares, is 797 cm⁻¹.", "The lowest optical vibration's kinetic energy is 71% Si and 29% C, and the highest one's 71% C and 29% Si.", "The remaining notes are on the crystal's structure and ground state.", "One structure of this formula that might lie lower, SiC (a second form in space group R3m, with 98 atoms in its primitive cell), went uncalculated, so the energy above the hull may be too low."]}, "run_times": {"this_property": ["r²SCAN DFPT Γ-point phonons, permittivity and Born charges with their ground state (16 atoms, 128 k-points, 128-point k-mesh for the density and further k-points of its own for the field's response): 30 s on 16 vCPUs (AMD EPYC)."]}}